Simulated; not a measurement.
{"material": "amorphous Mg₀.₈Sc₀.₂O₁.₁ on GaN", "family": "amorphous insulators on GaN and silicon carbide", "design": {"channel": "GaN", "host": "Mg", "guest": "Sc", "share": 0.2, "nitrogen": 0}, "what": "one cell of amorphous Mg₀.₈Sc₀.₂O₁.₁", "formula": "Mg48Sc12O66", "method": "Quenched from the melt with the learned potential PET-MAD, which also gave the vibrations, and relaxed with its cell in r²SCAN (our DFT code). The gap with vibrations is from one snapshot, so its difference from the gap at rest is noisy. A gap is at Γ. It passes over one filled level for every 20 anions, and up to as many empty ones that are spread over fewer than ten atoms. The optical permittivity is from r²SCAN in VASP.", "check_against_measurements": {"summary": "Barriers for holes were compared with 18 photoemission values from three groups, mostly of simple oxides on GaN. A change of insulator within one group's values was 0.63 eV off, against 1.03 eV for predicting no change, but among the metal oxides alone it was hardly better than predicting no change. Barriers for electrons failed the same check (1.6 eV off, no better than no change), and oxynitrides, the interface's own dipole and the other properties are unchecked.", "properties": {"barrier for holes": {"bar": "missed, with an error in a change of 0.63 eV, where 0.5 was allowed and predicting no change gives 1.03", "least_change_taken_as_resolved": "0.65 eV"}}, "failed": {"barrier for electrons": "an error in a change of 1.63 eV, against a bar of 0.50 and 1.60 for predicting no change"}}, "known_limit": "Against 12 measured cases on GaN and SiC, ten of this method's conduction edges were within about 0.8 eV, as often high as low. MgO's was about 3 eV too low, and that of an oxide of Al and Ti 1.5 eV too high. So a change in the barrier for electrons between insulators was no better than predicting none.", "caveats": ["By our own rule, a cell is partly crystallised if its cations' strongest Bragg peak is over half a perfect crystal's. Glassy ones have 0.15 to 0.4 of it, and some lie between.", "The hybrid's gaps of these glasses can miss those of real films by about 2 eV either way. Silica's is 9.9 eV against a measured 8.9 (Afanas'ev and Stesmans, 2000), and MgO's barriers on GaN are 2.3 eV for holes and 0.1 for electrons, against a measured 1.2 and 2.8 (Supardan and colleagues, 2019)."], "quench_ps": 13.8, "partly_crystallised": false, "density_g_cm3": 3.114, "optical_permittivity_zz": 3.182, "gap_ev": {"r2scan": 3.898, "hse06": 4.848, "dielectric_dependent_pbe0": 6.176, "dielectric_dependent_pbe0_with_vibrations": 5.78}, "cations": {"Mg": {"anions_around": 4.604, "median_bond_angstrom": 2.028}, "Sc": {"anions_around": 5.75, "median_bond_angstrom": 2.116}}, "largest_force_left_ev_angstrom": 0.034, "structure_from_learned_potential": {"lattice_angstrom": [[11.434, 0.0, 0.0], [0.0, 11.434, 0.0], [0.0, 0.0, 11.434]], "sites_fractional": [["Mg", 0.0289, 0.4761, 0.0309], ["Sc", 0.3262, 0.2405, 0.6654], ["Mg", 0.3488, 0.2049, 0.1218], ["O", 0.8734, 0.8908, 0.313], ["O", 0.7241, 0.052, 0.0127], ["O", 0.6643, 0.2759, 0.1215], ["Mg", 0.312, 0.4663, 0.0594], ["O", 0.3397, 0.2809, 0.2704], ["O", 0.3205, 0.4659, 0.8759], ["O", 0.1209, 0.9514, 0.267], ["Mg", 0.942, 0.1388, 0.3662], ["Mg", 0.4487, 0.8711, 0.7946], ["O", 0.7188, 0.5787, 0.9999], ["O", 0.4466, 0.8589, 0.6174], ["Mg", 0.1797, 0.3588, 0.8583], ["Mg", 0.5531, 0.7113, 0.6571], ["Mg", 0.3096, 0.7388, 0.5325], ["O", 0.0805, 0.5768, 0.6309], ["Sc", 0.8729, 0.8291, 0.7073], ["O", 0.3749, 0.751, 0.3768], ["Mg", 0.698, 0.3967, 0.987], ["Mg", 0.3019, 0.0796, 0.9429], ["O", 0.7964, 0.626, 0.2412], ["Mg", 0.34, 0.9885, 0.5318], ["O", 0.4816, 0.1046, 0.5381], ["O", 0.58, 0.705, 0.2591], ["O", 0.9935, 0.4432, 0.2406], ["O", 0.3229, 0.921, 0.8923], ["Mg", 0.0869, 0.9996, 0.1042], ["O", 0.2991, 0.2215, 0.8527], ["O", 0.5948, 0.6315, 0.5077], ["Mg", 0.7956, 0.8888, 0.4675], ["O", 0.9931, 0.0571, 0.5068], ["Sc", 0.6005, 0.9918, 0.6211], ["O", 0.7802, 0.1933, 0.4433], ["Mg", 0.0742, 0.2113, 0.611], ["O", 0.8544, 0.1338, 0.2124], ["O", 0.1653, 0.481, 0.4128], ["O", 0.4878, 0.2891, 0.7262], ["O", 0.841, 0.9368, 0.8553], ["O", 0.8159, 0.8227, 0.0862], ["Mg", 0.848, 0.1227, 0.5959], ["Mg", 0.2724, 0.8711, 0.3059], ["O", 0.622, 0.9133, 0.4522], ["Sc", 0.8349, 0.4631, 0.1941], ["Mg", 0.4217, 0.8898, 0.0445], ["Mg", 0.3917, 0.2091, 0.4149], ["Mg", 0.089, 0.2428, 0.1175], ["O", 0.0281, 0.4506, 0.8547], ["Mg", 0.0649, 0.6097, 0.7972], ["Mg", 0.9916, 0.6479, 0.4989], ["Mg", 0.6491, 0.5686, 0.3453], ["O", 0.0366, 0.6403, 0.104], ["O", 0.0539, 0.9253, 0.7521], ["Sc", 0.8298, 0.1957, 0.0456], ["Sc", 0.5491, 0.6203, 0.9374], ["O", 0.3603, 0.3485, 0.5138], ["O", 0.3148, 0.7984, 0.1441], ["Mg", 0.4801, 0.4831, 0.5219], ["O", 0.2274, 0.1051, 0.604], ["O", 0.928, 0.7035, 0.8324], ["Mg", 0.2049, 0.1012, 0.2859], ["Mg", 0.7213, 0.0886, 0.8229], ["O", 0.083, 0.8706, 0.0008], ["O", 0.9329, 0.804, 0.5419], ["O", 0.1775, 0.3377, 0.6786], ["Mg", 0.6846, 0.7075, 0.1236], ["Mg", 0.5312, 0.0343, 0.3634], ["O", 0.8137, 0.4487, 0.7368], ["Mg", 0.798, 0.5946, 0.8384], ["Mg", 0.5405, 0.771, 0.4109], ["O", 0.4403, 0.3341, 0.0657], ["O", 0.633, 0.0376, 0.2313], ["O", 0.9508, 0.183, 0.7372], ["Sc", 0.9267, 0.7354, 0.2173], ["Mg", 0.1706, 0.8551, 0.8515], ["O", 0.1638, 0.3709, 0.0386], ["Mg", 0.905, 0.3289, 0.8346], ["O", 0.2028, 0.8727, 0.502], ["Mg", 0.9298, 0.8165, 0.9567], ["Mg", 0.8063, 0.3707, 0.4629], ["O", 0.2678, 0.5477, 0.2048], ["Mg", 0.1788, 0.7295, 0.0497], ["Mg", 0.7307, 0.5598, 0.6008], ["Sc", 0.6582, 0.3362, 0.7351], ["O", 0.586, 0.4454, 0.8659], ["Mg", 0.1128, 0.5708, 0.2683], ["O", 0.6877, 0.1656, 0.6674], ["Mg", 0.3255, 0.6087, 0.7845], ["Mg", 0.5877, 0.1181, 0.0867], ["O", 0.864, 0.5312, 0.504], ["Mg", 0.0579, 0.3592, 0.3746], ["O", 0.5521, 0.223, 0.3507], ["Mg", 0.9784, 0.0499, 0.8456], ["O", 0.2099, 0.1162, 0.1008], ["O", 0.4355, 0.0679, 0.053], ["O", 0.3515, 0.0339, 0.3561], ["O", 0.4678, 0.6989, 0.8033], ["Mg", 0.7123, 0.207, 0.2859], ["Sc", 0.4371, 0.3422, 0.8849], ["O", 0.9715, 0.3164, 0.5162], ["Mg", 0.3091, 0.4354, 0.3386], ["O", 0.8753, 0.3771, 0.0373], ["O", 0.4787, 0.4899, 0.3332], ["O", 0.35, 0.588, 0.6095], ["O", 0.4527, 0.5776, 0.0661], ["Mg", 0.9634, 0.4507, 0.6293], ["O", 0.0432, 0.7083, 0.3445], ["O", 0.6453, 0.3978, 0.5628], ["O", 0.7177, 0.4044, 0.3099], ["Mg", 0.0369, 0.8781, 0.4026], ["O", 0.0789, 0.213, 0.2917], ["O", 0.7496, 0.2546, 0.8834], ["Mg", 0.6889, 0.8965, 0.9362], ["Sc", 0.4087, 0.6586, 0.2189], ["Sc", 0.5241, 0.353, 0.2307], ["O", 0.5721, 0.7955, 0.0088], ["O", 0.5932, 0.9656, 0.7999], ["Mg", 0.1078, 0.9733, 0.6027], ["Sc", 0.782, 0.9727, 0.1851], ["Mg", 0.6132, 0.2286, 0.5191], ["Mg", 0.2168, 0.4749, 0.5755], ["O", 0.7189, 0.6939, 0.7156], ["O", 0.1979, 0.6879, 0.8709], ["O", 0.7772, 0.9603, 0.6226], ["O", 0.9894, 0.1287, 0.006]]}, "structure_after_r2scan": {"lattice_angstrom": [[11.42, 0.151, -0.092], [0.151, 11.292, 0.111], [-0.092, 0.111, 11.426]], "sites_fractional": [["Mg", 0.0253, 0.476, 0.0159], ["Sc", 0.3351, 0.2389, 0.6615], ["Mg", 0.3656, 0.1661, 0.167], ["O", 0.8586, 0.8832, 0.3131], ["O", 0.7192, 0.0563, 0.0126], ["O", 0.6843, 0.2958, 0.1221], ["Mg", 0.3105, 0.4337, 0.0841], ["O", 0.3485, 0.3208, 0.2478], ["O", 0.3307, 0.4654, 0.8972], ["O", 0.1025, 0.9385, 0.2605], ["Mg", 0.9403, 0.1452, 0.3673], ["Mg", 0.4467, 0.8711, 0.7997], ["O", 0.7195, 0.5772, 0.0008], ["O", 0.4408, 0.8604, 0.6185], ["Mg", 0.188, 0.3594, 0.8592], ["Mg", 0.5509, 0.7115, 0.6628], ["Mg", 0.3137, 0.7466, 0.5398], ["O", 0.0842, 0.581, 0.6275], ["Sc", 0.871, 0.8278, 0.7044], ["O", 0.3666, 0.7389, 0.3784], ["Mg", 0.7059, 0.3971, 0.9788], ["Mg", 0.3104, 0.0845, 0.9567], ["O", 0.8001, 0.6274, 0.239], ["Mg", 0.3384, 0.9994, 0.5182], ["O", 0.4753, 0.116, 0.5392], ["O", 0.5807, 0.7156, 0.2608], ["O", 0.9856, 0.4328, 0.2413], ["O", 0.3211, 0.9238, 0.8957], ["Mg", 0.0882, 0.9972, 0.0971], ["O", 0.3071, 0.2185, 0.8484], ["O", 0.5958, 0.6404, 0.5106], ["Mg", 0.7826, 0.8825, 0.466], ["O", 0.9864, 0.0431, 0.4984], ["Sc", 0.5959, 0.9964, 0.6223], ["O", 0.7824, 0.1997, 0.4423], ["Mg", 0.081, 0.2186, 0.6219], ["O", 0.8583, 0.1331, 0.2124], ["O", 0.1598, 0.488, 0.4102], ["O", 0.4898, 0.2936, 0.7251], ["O", 0.8391, 0.9377, 0.8535], ["O", 0.811, 0.8258, 0.082], ["Mg", 0.8493, 0.1194, 0.5937], ["Mg", 0.2218, 0.8116, 0.3048], ["O", 0.6102, 0.9205, 0.4512], ["Sc", 0.8287, 0.4609, 0.1842], ["Mg", 0.4168, 0.8789, 0.0499], ["Mg", 0.3896, 0.234, 0.4024], ["Mg", 0.0956, 0.2432, 0.1266], ["O", 0.0324, 0.4487, 0.8404], ["Mg", 0.0675, 0.6134, 0.7912], ["Mg", 0.997, 0.6449, 0.4898], ["Mg", 0.6572, 0.5775, 0.3509], ["O", 0.0268, 0.636, 0.0985], ["O", 0.0544, 0.9203, 0.7471], ["Sc", 0.8338, 0.1953, 0.0444], ["Sc", 0.5429, 0.6049, 0.9504], ["O", 0.3583, 0.3615, 0.509], ["O", 0.3086, 0.785, 0.1422], ["Mg", 0.4833, 0.4914, 0.521], ["O", 0.2248, 0.1077, 0.6002], ["O", 0.9273, 0.7002, 0.8329], ["Mg", 0.1901, 0.0756, 0.2955], ["Mg", 0.722, 0.0856, 0.8231], ["O", 0.0815, 0.8652, 0.999], ["O", 0.9254, 0.7965, 0.5378], ["O", 0.1879, 0.3424, 0.6796], ["Mg", 0.6846, 0.7087, 0.125], ["Mg", 0.5314, 0.0504, 0.3599], ["O", 0.8116, 0.4519, 0.7383], ["Mg", 0.795, 0.5977, 0.8391], ["Mg", 0.531, 0.7769, 0.4111], ["O", 0.4616, 0.2805, 0.061], ["O", 0.6335, 0.0581, 0.2306], ["O", 0.9545, 0.1809, 0.7356], ["Sc", 0.9241, 0.7404, 0.2138], ["Mg", 0.1727, 0.8551, 0.8549], ["O", 0.1594, 0.3688, 0.0364], ["Mg", 0.9086, 0.3261, 0.8359], ["O", 0.2031, 0.879, 0.4903], ["Mg", 0.9287, 0.8126, 0.9564], ["Mg", 0.8093, 0.3762, 0.4623], ["O", 0.2615, 0.5577, 0.1965], ["Mg", 0.1783, 0.7129, 0.0484], ["Mg", 0.7343, 0.5654, 0.6025], ["Sc", 0.6598, 0.3372, 0.7325], ["O", 0.5852, 0.4457, 0.8657], ["Mg", 0.1029, 0.562, 0.2566], ["O", 0.6875, 0.1661, 0.6644], ["Mg", 0.3287, 0.603, 0.789], ["Mg", 0.5807, 0.1377, 0.0775], ["O", 0.8645, 0.5355, 0.5037], ["Mg", 0.0612, 0.3582, 0.3799], ["O", 0.5513, 0.2379, 0.3474], ["Mg", 0.9798, 0.0443, 0.8446], ["O", 0.2138, 0.1113, 0.1122], ["O", 0.4419, 0.0453, 0.0673], ["O", 0.3542, 0.0721, 0.3419], ["O", 0.4689, 0.6941, 0.8113], ["Mg", 0.7122, 0.2159, 0.2836], ["Sc", 0.4429, 0.3325, 0.8892], ["O", 0.9756, 0.3183, 0.5208], ["Mg", 0.3106, 0.4563, 0.3436], ["O", 0.8821, 0.3767, 0.0231], ["O", 0.4798, 0.5045, 0.3396], ["O", 0.3536, 0.591, 0.6149], ["O", 0.4824, 0.5279, 0.0994], ["Mg", 0.9669, 0.4547, 0.6354], ["O", 0.0567, 0.7137, 0.3362], ["O", 0.6468, 0.4039, 0.5619], ["O", 0.7183, 0.414, 0.3107], ["Mg", 0.0169, 0.8859, 0.4063], ["O", 0.0854, 0.2096, 0.302], ["O", 0.7515, 0.2522, 0.8795], ["Mg", 0.6844, 0.8947, 0.9417], ["Sc", 0.4158, 0.6528, 0.2227], ["Sc", 0.528, 0.3763, 0.217], ["O", 0.566, 0.7843, 0.011], ["O", 0.5903, 0.9652, 0.8004], ["Mg", 0.111, 0.9744, 0.5999], ["Sc", 0.775, 0.9787, 0.1841], ["Mg", 0.6141, 0.2365, 0.5141], ["Mg", 0.2206, 0.4796, 0.5738], ["O", 0.7192, 0.701, 0.7147], ["O", 0.1994, 0.6842, 0.8705], ["O", 0.7716, 0.9589, 0.6183], ["O", 0.9922, 0.1262, 0.0027]]}, "run_times": ["r²SCAN and HSE06 on the channel's crystal in our DFT code (4 atoms): 11 s on 16 vCPUs (Intel Xeon).", "melt, quench and vibrations of the glass with PET-MAD, 6 runs (126 atoms): 2,825 to 3,053 s each on 4 vCPUs (AMD EPYC).", "r²SCAN relaxation of the glass in our DFT code, 6 runs (126 atoms): 140 to 353 s each on 16 vCPUs (AMD EPYC, Intel Xeon).", "levels of the glass in our DFT code, once with HSE06 and twice with dielectric-dependent PBE0, 6 runs (126 atoms): 405 to 973 s each on 16 vCPUs (AMD EPYC, Intel Xeon).", "melt and quench of the insulator on the channel with PET-MAD, 10 runs (303 atoms): 1,013 to 1,611 s each on 16 vCPUs (AMD EPYC, Intel Xeon).", "r²SCAN relaxation of the stack in our DFT code, 10 runs (393 atoms): 313 to 518 s each on 16 vCPUs (AMD EPYC, Intel Xeon)."]}